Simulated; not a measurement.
{"formula": "Ti2O3", "space_group": "R-3c", "property": "the elastic constants, and the bulk, shear and Young's moduli, in a hybrid", "method": {"name": "small strains in a hybrid, starting from the crystal as relaxed in r²SCANh", "program": "dft", "run_in": "r²SCANh", "as_run": ["The DFT code strained the relaxed crystal in r²SCANh. Its stresses aren't corrected for its coarse k-mesh, since r²SCAN may not hold this insulator's state."], "in_general": "The crystal is strained slightly along each independent direction, in the hybrid that relaxed it and its own magnetic order. Each cell's atoms are relaxed on a coarse k-mesh, and r²SCAN's change of stress on a fine one corrects for that, except in a magnetic or correlated insulator, or where a strain nearly closes r²SCAN's gap. The moduli are Hill's means at 0 K. The DFT code relaxes the crystal and each strained cell's atoms, and gives the stresses. Our own scripts combine them and fit the constants."}, "notes": ["The DFT code strained the relaxed crystal in r²SCANh. Its stresses aren't corrected for its coarse k-mesh, since r²SCAN may not hold this insulator's state."], "structure": {"cell": {"a": 5.157, "c": 13.546}, "sites": [["Ti", "12c", 0, 0, 0.1548], ["O", "18e", 0.3132, 0, 0.25]], "relaxed_in": "r²SCANh", "starting_structure": "a measured one from the Crystallography Open Database"}, "values": {"bulk_modulus_in_GPa": 203, "shear_modulus_in_GPa": 94, "Young's_modulus_in_GPa": 244}, "notes_on_the_results": {"notes": ["Elastic constants in GPa (atoms relaxed under strains of about 1%, x along a and y in the plane of a and b, averaged over magnetic domains): C₁₁ = 338, C₁₂ = 131, C₁₃ = 149, C₃₃ = 297, C₄₄ = 92.8, C₁₄ = −2.7.", "A polycrystal, by Hill's mean: bulk modulus 203 GPa, shear modulus 93.7 GPa, Young's modulus 244 GPa, Poisson's ratio 0.30."]}, "run_times": {"this_calculation": ["r²SCANh relaxation in a fixed cell for the elastic constants, 9 runs (20 atoms, 75 k-points, spin-polarised): from 18 min (5 steps) to 91 min (6 steps) on 16 vCPUs, summing to 6.1 h."]}}